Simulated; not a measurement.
{"material": "amorphous Sc₂O₃ on GaP", "family": "amorphous insulators on silicon, germanium and other cubic channels", "design": {"channel": "GaP", "host": "Sc", "guest": null, "share": 0.2, "nitrogen": 0}, "what": "one periodic stack of amorphous Sc₂O₃ and GaP(001), with two interfaces", "formula": "Ga48Sc50O87P40", "method": "A stack is periodic, with two abrupt interfaces on GaP(001), and has no native oxide, interlayer, hydrogen or fixed charge. Both of the channel's faces end in Ga. The insulator has just enough extra anions to take the electrons of the faces' cut bonds. The insulator was melted and quenched between the faces by the learned potential PET-MAD, with every mass set to 25 u, under restraints that keep the channel whole, its back bonds free of anions, the anions apart and the film unpolarised. Then r²SCAN relaxed it for up to about eight steps at one k-point, with the channel's inner planes held, and lined up the two sides by the potentials at their atoms. The insulator's edges are medians over 6 cells of the glass alone, which PET-MAD quenched and r²SCAN relaxed. They are from PBE0 with 1/ε∞ of exact exchange, in one snapshot of PET-MAD's zero-point and 300 K vibrations. The channel's edges are HSE06's at r²SCAN's lattice, with the valence edge raised as spin–orbit coupling raises r²SCAN's. The code is our DFT code, but for the channel's lattice and spin–orbit shift and the glass's ε∞, which are VASP's.", "check_against_measurements": {"summary": "This method failed its check, against internal photoemission from one group on 12 channels and photoemission from seven groups on silicon. Between channels, a change in the insulator's conduction edge over the channel's valence edge was 0.68 eV off (root mean square), where 0.5 was allowed and predicting no change gives 0.70. A change of insulator was 0.69 eV off for electrons, against 0.64, and 0.87 for holes, against 0.92. Without silica, both were about twice as far off as predicting no change. Against internal photoemission, the conduction edges of insulators other than silica lay 0.5 eV too low on silicon, on average, and 0.5 eV too high on germanium. Barriers for holes were 0.7 eV too high on average, and Al₂O₃'s and HfO₂'s on silicon 0.9 to 2.3 eV too high. Nine of the alloy channels weren't compared, SiGe among them. The channel's gap, which the barrier for electrons subtracts, is unchecked, as are the density, the permittivity and the bonds.", "properties": {}}, "caveats": ["The potential feels no long-range field, and it sets where the ions near the interface end up, and so the interface's dipole. Melting eight pairs again in r²SCAN moved their mean barriers by up to 0.7 eV, and the standard errors leave that out.", "A stack has a gap if r²SCAN gives it over 0.3 eV at its one k-point. The others are averaged in, and the mean is unsound if they are the majority.", "By our own rule, a cell is partly crystallised if its cations' strongest Bragg peak is over half a perfect crystal's. Glassy ones have 0.15 to 0.4 of it, and some lie between.", "The hybrid's gaps of these glasses can miss those of real films by about 2 eV either way. Silica's is 9.9 eV against a measured 8.9 (Afanas'ev and Stesmans, 2000)."], "this_stack": {"electron_barrier_ev": 1.538, "hole_barrier_ev": 2.002, "r2scan_gap_at_one_k_point_ev": 2.069}, "mean_of_all_stacks": {"electron_barrier_ev": 1.302, "hole_barrier_ev": 2.238, "percent_with_a_gap": 100.0}, "partly_crystallised": false, "strongest_bragg_peak_of_the_cations": 0.336, "mean_atom_of_the_channel_faces": {"bonds_to_insulator_anions": 1.938, "bonds_to_insulator_cations": 0.062, "bonds_along_the_face": 0.0, "share_with_under_four_bonds": 0.125}, "largest_force_left_ev_angstrom": 0.055, "quench_ps": 14.1, "structure_from_learned_potential": {"lattice_angstrom": [[10.9, 0.0, 0.0], [0.0, 10.9, 0.0], [0.0, 0.0, 30.61]], "sites_fractional": [["Ga", 0.0369, 0.0364, 0.4539], ["Ga", 0.2364, 0.2335, 0.4323], ["Ga", 0.0057, 0.4825, 0.454], ["Ga", 0.2242, 0.7128, 0.4524], ["Ga", 0.5429, 0.026, 0.4442], ["Ga", 0.7558, 0.2523, 0.4373], ["Ga", 0.5298, 0.5191, 0.4536], ["Ga", 0.7488, 0.7436, 0.4443], ["P", 0.1264, 0.3831, 0.3992], ["P", 0.389, 0.1228, 0.4006], ["P", 0.1326, 0.8783, 0.4093], ["P", 0.3766, 0.6191, 0.4058], ["P", 0.6234, 0.3837, 0.4012], ["P", 0.8896, 0.1206, 0.4012], ["P", 0.6311, 0.8759, 0.4005], ["P", 0.8854, 0.6206, 0.4047], ["Ga", 0.0002, 0.2508, 0.3555], ["Ga", 0.2509, 0.9947, 0.3578], ["Ga", 0.0023, 0.754, 0.36], ["Ga", 0.2575, 0.505, 0.3561], ["Ga", 0.504, 0.2577, 0.3558], ["Ga", 0.7574, 0.0012, 0.3563], ["Ga", 0.4967, 0.7486, 0.3583], ["Ga", 0.7549, 0.5058, 0.3577], ["P", 0.125, 0.125, 0.3116], ["P", 0.375, 0.375, 0.3116], ["P", 0.125, 0.625, 0.3116], ["P", 0.375, 0.875, 0.3116], ["P", 0.625, 0.125, 0.3116], ["P", 0.875, 0.375, 0.3116], ["P", 0.625, 0.625, 0.3116], ["P", 0.875, 0.875, 0.3116], ["Ga", 0.0, 0.0, 0.2671], ["Ga", 0.25, 0.25, 0.2671], ["Ga", 0.0, 0.5, 0.2671], ["Ga", 0.25, 0.75, 0.2671], ["Ga", 0.5, 0.0, 0.2671], ["Ga", 0.75, 0.25, 0.2671], ["Ga", 0.5, 0.5, 0.2671], ["Ga", 0.75, 0.75, 0.2671], ["P", 0.125, 0.375, 0.2226], ["P", 0.375, 0.125, 0.2226], ["P", 0.125, 0.875, 0.2226], ["P", 0.375, 0.625, 0.2226], ["P", 0.625, 0.375, 0.2226], ["P", 0.875, 0.125, 0.2226], ["P", 0.625, 0.875, 0.2226], ["P", 0.875, 0.625, 0.2226], ["Ga", 0.0, 0.25, 0.178], ["Ga", 0.25, 0.0, 0.178], ["Ga", 0.0, 0.75, 0.178], ["Ga", 0.25, 0.5, 0.178], ["Ga", 0.5, 0.25, 0.178], ["Ga", 0.75, 0.0, 0.178], ["Ga", 0.5, 0.75, 0.178], ["Ga", 0.75, 0.5, 0.178], ["P", 0.125, 0.125, 0.1335], ["P", 0.375, 0.375, 0.1335], ["P", 0.125, 0.625, 0.1335], ["P", 0.375, 0.875, 0.1335], ["P", 0.625, 0.125, 0.1335], ["P", 0.875, 0.375, 0.1335], ["P", 0.625, 0.625, 0.1335], ["P", 0.875, 0.875, 0.1335], ["Ga", 0.0018, 0.9995, 0.0894], ["Ga", 0.2521, 0.2485, 0.0889], ["Ga", 0.0024, 0.4935, 0.0877], ["Ga", 0.2532, 0.7446, 0.0897], ["Ga", 0.5045, 0.0008, 0.0886], ["Ga", 0.752, 0.2501, 0.0862], ["Ga", 0.4974, 0.5025, 0.0884], ["Ga", 0.7484, 0.7504, 0.0891], ["P", 0.1298, 0.3696, 0.0425], ["P", 0.3794, 0.1234, 0.044], ["P", 0.1329, 0.8719, 0.0454], ["P", 0.3674, 0.6211, 0.0429], ["P", 0.6231, 0.3829, 0.0422], ["P", 0.8847, 0.12, 0.041], ["P", 0.6278, 0.8763, 0.0428], ["P", 0.8697, 0.6186, 0.0434], ["Ga", 0.0466, 0.2108, 0.999], ["Ga", 0.2662, 0.9869, 0.9998], ["Ga", 0.9839, 0.7652, 0.0084], ["Ga", 0.2479, 0.4926, 0.9937], ["Ga", 0.4757, 0.2761, 0.0012], ["Ga", 0.7825, 0.9701, 0.9991], ["Ga", 0.4878, 0.7561, 0.002], ["Ga", 0.7135, 0.535, 0.9966], ["Sc", 0.1741, 0.3449, 0.7084], ["Sc", 0.8979, 0.3857, 0.9141], ["Sc", 0.456, 0.2879, 0.751], ["O", 0.9868, 0.0279, 0.8842], ["Sc", 0.1069, 0.8955, 0.8537], ["O", 0.2169, 0.176, 0.5965], ["O", 0.9845, 0.0041, 0.5073], ["O", 0.8563, 0.5566, 0.5298], ["O", 0.5393, 0.6854, 0.6734], ["Sc", 0.6461, 0.2765, 0.6741], ["O", 0.0809, 0.5152, 0.709], ["O", 0.8276, 0.6385, 0.6736], ["O", 0.7796, 0.2597, 0.8849], ["O", 0.7659, 0.8808, 0.6716], ["O", 0.868, 0.3585, 0.4627], ["O", 0.1509, 0.1648, 0.4768], ["O", 0.4412, 0.4933, 0.5983], ["O", 0.2058, 0.7488, 0.8771], ["O", 0.2837, 0.6503, 0.6921], ["O", 0.97, 0.2041, 0.6695], ["O", 0.3274, 0.7182, 0.5003], ["Sc", 0.4142, 0.3451, 0.9074], ["Sc", 0.3293, 0.3306, 0.6039], ["Sc", 0.9083, 0.2329, 0.7318], ["O", 0.8148, 0.3078, 0.7993], ["Sc", 0.1471, 0.8278, 0.5916], ["O", 0.7876, 0.3679, 0.7057], ["Sc", 0.7146, 0.6722, 0.5351], ["O", 0.3908, 0.657, 0.7728], ["O", 0.1652, 0.5638, 0.9496], ["Sc", 0.8304, 0.4824, 0.6346], ["Sc", 0.1207, 0.148, 0.9051], ["O", 0.1151, 0.9927, 0.7997], ["O", 0.9913, 0.5186, 0.609], ["O", 0.4962, 0.9887, 0.8982], ["O", 0.7063, 0.5458, 0.8369], ["O", 0.896, 0.8573, 0.971], ["O", 0.7383, 0.0183, 0.8583], ["O", 0.0803, 0.977, 0.7126], ["O", 0.4883, 0.2298, 0.5801], ["O", 0.2055, 0.6494, 0.5829], ["O", 0.8818, 0.55, 0.7757], ["O", 0.6195, 0.761, 0.8047], ["O", 0.4985, 0.9932, 0.5011], ["O", 0.3275, 0.1914, 0.7926], ["Sc", 0.5335, 0.5955, 0.811], ["Sc", 0.1989, 0.8242, 0.6964], ["O", 0.0556, 0.2944, 0.7602], ["O", 0.743, 0.7673, 0.883], ["Sc", 0.1603, 0.5697, 0.8842], ["O", 0.9424, 0.8265, 0.8322], ["O", 0.9581, 0.2445, 0.5657], ["Sc", 0.6081, 0.1292, 0.5333], ["O", 0.6548, 0.1388, 0.4669], ["Sc", 0.547, 0.6384, 0.6124], ["Sc", 0.4545, 0.8408, 0.7663], ["Sc", 0.1039, 0.0789, 0.6567], ["O", 0.9661, 0.9838, 0.6152], ["Sc", 0.3863, 0.09, 0.8526], ["Sc", 0.6413, 0.6172, 0.906], ["O", 0.979, 0.5008, 0.8742], ["Sc", 0.4486, 0.5594, 0.71], ["O", 0.1422, 0.5009, 0.8096], ["Sc", 0.9764, 0.4207, 0.8126], ["O", 0.7463, 0.0512, 0.5683], ["O", 0.5921, 0.8934, 0.7297], ["O", 0.0989, 0.6221, 0.4787], ["O", 0.2322, 0.9376, 0.6405], ["Sc", 0.5945, 0.8763, 0.8556], ["Sc", 0.5835, 0.3912, 0.5652], ["Sc", 0.805, 0.7051, 0.8157], ["Sc", 0.894, 0.7974, 0.633], ["O", 0.4863, 0.4653, 0.5093], ["O", 0.2772, 0.2253, 0.882], ["Sc", 0.1503, 0.5698, 0.6444], ["O", 0.2438, 0.9904, 0.8866], ["O", 0.5231, 0.2227, 0.8625], ["Sc", 0.6479, 0.3568, 0.8488], ["Sc", 0.8436, 0.9152, 0.901], ["O", 0.5352, 0.2276, 0.949], ["Sc", 0.0335, 0.5927, 0.5454], ["O", 0.2979, 0.4526, 0.8701], ["O", 0.4948, 0.7289, 0.8834], ["O", 0.3175, 0.9185, 0.7347], ["O", 0.8408, 0.7796, 0.752], ["O", 0.6002, 0.6517, 0.9724], ["Sc", 0.8735, 0.1514, 0.8386], ["Sc", 0.9554, 0.6425, 0.7237], ["Sc", 0.355, 0.8432, 0.9044], ["O", 0.3666, 0.8605, 0.9723], ["Sc", 0.3392, 0.0352, 0.5988], ["O", 0.0451, 0.4152, 0.5122], ["O", 0.7075, 0.1039, 0.6571], ["Sc", 0.726, 0.4474, 0.7608], ["O", 0.2311, 0.4073, 0.6503], ["O", 0.5011, 0.9512, 0.5917], ["O", 0.4442, 0.9412, 0.8184], ["O", 0.6886, 0.5419, 0.5922], ["O", 0.2561, 0.3943, 0.5507], ["O", 0.6169, 0.5891, 0.746], ["Sc", 0.6662, 0.9507, 0.6173], ["Sc", 0.1244, 0.2605, 0.5381], ["Sc", 0.425, 0.8501, 0.5314], ["O", 0.5074, 0.3853, 0.6934], ["O", 0.0397, 0.2602, 0.8503], ["O", 0.5148, 0.7027, 0.5541], ["O", 0.0973, 0.744, 0.7498], ["O", 0.233, 0.172, 0.6983], ["O", 0.5484, 0.4618, 0.8898], ["Sc", 0.3506, 0.5618, 0.5411], ["O", 0.3103, 0.4217, 0.7458], ["Sc", 0.6288, 0.1223, 0.9084], ["O", 0.7456, 0.3221, 0.6189], ["Sc", 0.2235, 0.0644, 0.7521], ["Sc", 0.225, 0.3289, 0.8269], ["Sc", 0.2136, 0.5912, 0.7574], ["Sc", 0.876, 0.9157, 0.5429], ["Sc", 0.8635, 0.3694, 0.5271], ["O", 0.1576, 0.096, 0.972], ["O", 0.0657, 0.7472, 0.6549], ["O", 0.2702, 0.9227, 0.5557], ["O", 0.3641, 0.3822, 0.9725], ["Sc", 0.8615, 0.162, 0.6127], ["O", 0.5986, 0.179, 0.7311], ["O", 0.0107, 0.2702, 0.9445], ["O", 0.9858, 0.7722, 0.567], ["Sc", 0.9777, 0.9083, 0.765], ["O", 0.7411, 0.0181, 0.9448], ["O", 0.7458, 0.7993, 0.5891], ["O", 0.8578, 0.0671, 0.7604], ["Sc", 0.7047, 0.0266, 0.7189], ["O", 0.7757, 0.4985, 0.9426], ["O", 0.6416, 0.6349, 0.4727], ["O", 0.7864, 0.8126, 0.4985], ["O", 0.6933, 0.2945, 0.5292], ["Sc", 0.6889, 0.7428, 0.7096], ["O", 0.5543, 0.3969, 0.7915]]}, "structure_after_r2scan": {"lattice_angstrom": [[10.9, 0.0, 0.0], [0.0, 10.9, 0.0], [0.0, 0.0, 30.61]], "sites_fractional": [["Ga", 0.0268, 0.0376, 0.453], ["Ga", 0.2361, 0.2345, 0.432], ["Ga", 0.0013, 0.477, 0.4555], ["Ga", 0.2245, 0.7154, 0.45], ["Ga", 0.5402, 0.0291, 0.4431], ["Ga", 0.7465, 0.2501, 0.4378], ["Ga", 0.5162, 0.5267, 0.4499], ["Ga", 0.7396, 0.7392, 0.4468], ["P", 0.1229, 0.3828, 0.3994], ["P", 0.3868, 0.1237, 0.3991], ["P", 0.1261, 0.8781, 0.4095], ["P", 0.373, 0.6255, 0.4019], ["P", 0.6175, 0.3844, 0.4009], ["P", 0.8835, 0.1218, 0.4005], ["P", 0.6291, 0.8743, 0.4008], ["P", 0.8822, 0.6196, 0.4071], ["Ga", 0.999, 0.2497, 0.3556], ["Ga", 0.2488, 0.9939, 0.3581], ["Ga", 0.9995, 0.7516, 0.3605], ["Ga", 0.2545, 0.5032, 0.3556], ["Ga", 0.5027, 0.2573, 0.3551], ["Ga", 0.7551, 0.9992, 0.3564], ["Ga", 0.4979, 0.7508, 0.357], ["Ga", 0.7533, 0.5035, 0.3585], ["P", 0.125, 0.125, 0.3116], ["P", 0.375, 0.375, 0.3116], ["P", 0.125, 0.625, 0.3116], ["P", 0.375, 0.875, 0.3116], ["P", 0.625, 0.125, 0.3116], ["P", 0.875, 0.375, 0.3116], ["P", 0.625, 0.625, 0.3116], ["P", 0.875, 0.875, 0.3116], ["Ga", 0.0, 0.0, 0.2671], ["Ga", 0.25, 0.25, 0.2671], ["Ga", 0.0, 0.5, 0.2671], ["Ga", 0.25, 0.75, 0.2671], ["Ga", 0.5, 0.0, 0.2671], ["Ga", 0.75, 0.25, 0.2671], ["Ga", 0.5, 0.5, 0.2671], ["Ga", 0.75, 0.75, 0.2671], ["P", 0.125, 0.375, 0.2226], ["P", 0.375, 0.125, 0.2226], ["P", 0.125, 0.875, 0.2226], ["P", 0.375, 0.625, 0.2226], ["P", 0.625, 0.375, 0.2226], ["P", 0.875, 0.125, 0.2226], ["P", 0.625, 0.875, 0.2226], ["P", 0.875, 0.625, 0.2226], ["Ga", 0.0, 0.25, 0.178], ["Ga", 0.25, 0.0, 0.178], ["Ga", 0.0, 0.75, 0.178], ["Ga", 0.25, 0.5, 0.178], ["Ga", 0.5, 0.25, 0.178], ["Ga", 0.75, 0.0, 0.178], ["Ga", 0.5, 0.75, 0.178], ["Ga", 0.75, 0.5, 0.178], ["P", 0.125, 0.125, 0.1335], ["P", 0.375, 0.375, 0.1335], ["P", 0.125, 0.625, 0.1335], ["P", 0.375, 0.875, 0.1335], ["P", 0.625, 0.125, 0.1335], ["P", 0.875, 0.375, 0.1335], ["P", 0.625, 0.625, 0.1335], ["P", 0.875, 0.875, 0.1335], ["Ga", 0.9994, 0.0009, 0.0894], ["Ga", 0.2501, 0.2501, 0.0886], ["Ga", 0.0003, 0.4951, 0.0877], ["Ga", 0.2504, 0.7466, 0.0893], ["Ga", 0.5019, 0.002, 0.0887], ["Ga", 0.7506, 0.2512, 0.0862], ["Ga", 0.4958, 0.5031, 0.0879], ["Ga", 0.746, 0.7513, 0.0889], ["P", 0.1261, 0.3713, 0.0422], ["P", 0.3752, 0.1232, 0.0438], ["P", 0.1284, 0.874, 0.0448], ["P", 0.3631, 0.6216, 0.0421], ["P", 0.6202, 0.3815, 0.0415], ["P", 0.8807, 0.1203, 0.041], ["P", 0.6221, 0.8757, 0.0428], ["P", 0.8659, 0.6188, 0.0428], ["Ga", 0.0438, 0.2096, 0.9994], ["Ga", 0.26, 0.9894, 0.9984], ["Ga", 0.974, 0.7716, 0.0089], ["Ga", 0.2437, 0.4936, 0.9925], ["Ga", 0.4683, 0.2772, 0.0009], ["Ga", 0.7736, 0.9725, 0.9994], ["Ga", 0.4811, 0.7576, 0.0005], ["Ga", 0.709, 0.5349, 0.996], ["Sc", 0.147, 0.3363, 0.7076], ["Sc", 0.8894, 0.3743, 0.9118], ["Sc", 0.4388, 0.2802, 0.748], ["O", 0.9668, 0.0238, 0.885], ["Sc", 0.0819, 0.8973, 0.8527], ["O", 0.1856, 0.1683, 0.594], ["O", 0.9768, 0.0238, 0.5082], ["O", 0.8228, 0.5541, 0.5491], ["O", 0.5173, 0.6779, 0.6693], ["Sc", 0.6346, 0.286, 0.6747], ["O", 0.0637, 0.5122, 0.7089], ["O", 0.8161, 0.646, 0.6686], ["O", 0.7501, 0.2535, 0.8884], ["O", 0.7465, 0.8886, 0.67], ["O", 0.8521, 0.3593, 0.4635], ["O", 0.1406, 0.1634, 0.4725], ["O", 0.3838, 0.4943, 0.5851], ["O", 0.1865, 0.7517, 0.875], ["O", 0.2692, 0.6449, 0.693], ["O", 0.9627, 0.2081, 0.6734], ["O", 0.3279, 0.7215, 0.4975], ["Sc", 0.3975, 0.3458, 0.9068], ["Sc", 0.2927, 0.3285, 0.5981], ["Sc", 0.8883, 0.2288, 0.7351], ["O", 0.7906, 0.305, 0.804], ["Sc", 0.1401, 0.8212, 0.5913], ["O", 0.7623, 0.3526, 0.7151], ["Sc", 0.6875, 0.6868, 0.5407], ["O", 0.3743, 0.6448, 0.7756], ["O", 0.1761, 0.5517, 0.943], ["Sc", 0.8004, 0.5137, 0.6192], ["Sc", 0.1019, 0.153, 0.903], ["O", 0.0913, 0.9918, 0.7984], ["O", 0.983, 0.5218, 0.6103], ["O", 0.474, 0.9856, 0.8981], ["O", 0.677, 0.5438, 0.8365], ["O", 0.8853, 0.8595, 0.9706], ["O", 0.7145, 0.0127, 0.8597], ["O", 0.0634, 0.9695, 0.7115], ["O", 0.4525, 0.2408, 0.5762], ["O", 0.1866, 0.6426, 0.5791], ["O", 0.8633, 0.5462, 0.7785], ["O", 0.5928, 0.7574, 0.8062], ["O", 0.4804, 0.0018, 0.4977], ["O", 0.3167, 0.1827, 0.7903], ["Sc", 0.4771, 0.5856, 0.8304], ["Sc", 0.1837, 0.822, 0.6964], ["O", 0.0378, 0.2939, 0.7639], ["O", 0.7248, 0.7642, 0.883], ["Sc", 0.1512, 0.5705, 0.8798], ["O", 0.9203, 0.8248, 0.8293], ["O", 0.9288, 0.244, 0.5635], ["Sc", 0.5842, 0.1294, 0.5364], ["O", 0.6506, 0.137, 0.4679], ["Sc", 0.4797, 0.6338, 0.6094], ["Sc", 0.4417, 0.8303, 0.7689], ["Sc", 0.088, 0.0757, 0.6574], ["O", 0.95, 0.9918, 0.6167], ["Sc", 0.3642, 0.0921, 0.8514], ["Sc", 0.6405, 0.61, 0.9075], ["O", 0.9694, 0.5014, 0.8751], ["Sc", 0.4437, 0.5596, 0.7141], ["O", 0.1259, 0.5007, 0.8103], ["Sc", 0.9603, 0.4145, 0.8148], ["O", 0.7354, 0.0586, 0.5674], ["O", 0.5709, 0.8862, 0.728], ["O", 0.1251, 0.601, 0.4795], ["O", 0.2238, 0.9368, 0.6406], ["Sc", 0.575, 0.8725, 0.8562], ["Sc", 0.5308, 0.4027, 0.5542], ["Sc", 0.7753, 0.703, 0.8136], ["Sc", 0.8863, 0.8132, 0.6345], ["O", 0.4413, 0.4667, 0.4995], ["O", 0.2517, 0.2452, 0.8764], ["Sc", 0.1341, 0.5659, 0.6464], ["O", 0.2229, 0.9976, 0.8845], ["O", 0.5001, 0.2225, 0.8629], ["Sc", 0.6292, 0.3517, 0.849], ["Sc", 0.824, 0.9124, 0.9025], ["O", 0.5136, 0.2265, 0.9475], ["Sc", 0.0089, 0.5928, 0.5508], ["O", 0.3195, 0.476, 0.8568], ["O", 0.4719, 0.719, 0.8824], ["O", 0.2997, 0.9079, 0.7369], ["O", 0.8179, 0.7734, 0.7496], ["O", 0.5951, 0.6522, 0.9722], ["Sc", 0.8455, 0.1508, 0.8426], ["Sc", 0.9286, 0.6322, 0.7244], ["Sc", 0.3355, 0.8465, 0.9027], ["O", 0.3557, 0.8596, 0.9707], ["Sc", 0.3216, 0.0406, 0.5984], ["O", 0.0107, 0.4281, 0.5145], ["O", 0.6927, 0.113, 0.6545], ["Sc", 0.7, 0.4512, 0.7657], ["O", 0.2088, 0.3997, 0.6496], ["O", 0.4944, 0.9911, 0.5854], ["O", 0.4205, 0.9361, 0.82], ["O", 0.6242, 0.5425, 0.5892], ["O", 0.2203, 0.3689, 0.541], ["O", 0.6138, 0.5912, 0.7396], ["Sc", 0.654, 0.9581, 0.6144], ["Sc", 0.0916, 0.236, 0.5356], ["Sc", 0.4108, 0.8596, 0.5285], ["O", 0.4877, 0.3878, 0.6932], ["O", 0.989, 0.2606, 0.8583], ["O", 0.516, 0.7437, 0.5607], ["O", 0.0733, 0.7375, 0.7473], ["O", 0.217, 0.167, 0.6988], ["O", 0.5342, 0.4619, 0.8912], ["Sc", 0.2853, 0.5446, 0.5275], ["O", 0.2834, 0.4096, 0.7492], ["Sc", 0.608, 0.1185, 0.909], ["O", 0.7505, 0.3394, 0.6237], ["Sc", 0.2082, 0.0566, 0.7526], ["Sc", 0.2406, 0.3507, 0.8163], ["Sc", 0.1941, 0.59, 0.7555], ["Sc", 0.8664, 0.9247, 0.5428], ["Sc", 0.8339, 0.3695, 0.5286], ["O", 0.1526, 0.0984, 0.9705], ["O", 0.0602, 0.7496, 0.6509], ["O", 0.259, 0.9231, 0.5557], ["O", 0.3574, 0.3821, 0.9725], ["Sc", 0.847, 0.1742, 0.6166], ["O", 0.5708, 0.1713, 0.7264], ["O", 0.0002, 0.2692, 0.946], ["O", 0.9797, 0.7809, 0.5645], ["Sc", 0.9543, 0.9026, 0.7641], ["O", 0.7217, 0.0158, 0.9458], ["O", 0.7499, 0.8122, 0.588], ["O", 0.8336, 0.0598, 0.757], ["Sc", 0.6812, 0.0232, 0.7166], ["O", 0.7673, 0.4962, 0.9413], ["O", 0.6309, 0.6309, 0.4753], ["O", 0.7789, 0.8116, 0.4996], ["O", 0.6614, 0.3015, 0.5299], ["Sc", 0.6693, 0.74, 0.7038], ["O", 0.5279, 0.3924, 0.7915]]}, "definitions": "The barrier for holes is the channel's valence edge less the insulator's, and that for electrons is the insulator's conduction edge less the channel's. By our own rule, the glass's valence edge passes over one filled level for every 20 anions, which in oxides usually puts it 0.2 to 0.7 eV under the highest, and with nitrogen can put it further. Its conduction edge passes over up to as many empty levels that are spread over fewer than ten atoms.", "run_times": ["r²SCAN and HSE06 on the channel's crystal in our DFT code (8 atoms): 15 s on 16 vCPUs (AMD EPYC).", "melt, quench and vibrations of the glass with PET-MAD, 6 runs (105 atoms): 959 to 2,937 s each on 4 vCPUs (AMD EPYC, Intel Xeon).", "r²SCAN relaxation of the glass in our DFT code, 6 runs (105 atoms): 75 to 466 s each on 16 vCPUs (AMD EPYC, Intel Xeon).", "levels of the glass in our DFT code, once with HSE06 and twice with dielectric-dependent PBE0, 6 runs (105 atoms): 253 to 497 s each on 16 vCPUs (AMD EPYC).", "melt and quench of the insulator on the channel with PET-MAD, 10 runs (225 atoms): 481 to 1,650 s each on 16 vCPUs (AMD EPYC, Intel Xeon).", "r²SCAN relaxation of the stack in our DFT code, 10 runs (225 atoms): 153 to 528 s each on 16 vCPUs (Intel Xeon)."]}